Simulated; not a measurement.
{"formula": "Li2HfZrO2N2", "space_group": "P4/mmm", "property": "relaxed structure and formation energy", "method": {"name": "r²SCAN", "program": "dft", "known_error": "On compounds other than oxides and halides in our tests, it missed measured formation enthalpies by 0.06 eV per atom and volumes by 1.6% on average. Its competing phases and elements may have used any of our builds. Put on one zero, their energies agreed within 0.13 meV per atom in nine of ten, but about one magnetic run in fifty ended in another state."}, "notes": ["A learned potential took the relaxation's first steps, and DFT finished it. No distortion of lower symmetry was looked for, except any that an order of spins or orbitals brings, so the crystal may be unstable against one.", "The values with spin–orbit coupling rest on a further run, with no atom moved. All the others leave it out.", "The hull is built from a list of measured and predicted phases of these elements, in the same method. Most of those were relaxed by a learned potential and then loosely by DFT, which in a few left the potential's cell as it was.", "In our tests the cohesive energies of 22 transition metals missed by 0.4 eV per atom on average, and a compound carries its elements' errors in proportion.", "A label such as O1 counts that element's sites, in the structure's order.", "Our list of phases has no other structure of this formula, so none was compared.", "Its two gaps alone don't show whether spin–orbit coupling has inverted the bands."], "caution": "Some of these results are doubtful; see the notes after them.", "structure": {"cell": {"a": 4.45, "c": 4.198}, "sites": [["Li", "2e", 0, 0.5, 0.5], ["Hf", "1a", 0, 0, 0], ["Zr", "1c", 0.5, 0.5, 0], ["O", "1b", 0, 0, 0.5], ["O", "1d", 0.5, 0.5, 0.5], ["N", "2f", 0, 0.5, 0]], "relaxed_in": "r²SCAN", "before_relaxation": {"source": "a calculated one from the Open Quantum Materials Database", "space_group": "P4/mmm", "cell": {"a": 4.445, "c": 4.216}, "sites": [["Li", "2e", 0, 0.5, 0.5], ["Hf", "1a", 0, 0, 0], ["Zr", "1c", 0.5, 0.5, 0], ["O", "1b", 0, 0, 0.5], ["O", "1d", 0.5, 0.5, 0.5], ["N", "2f", 0, 0.5, 0]]}}, "values": {"formation_energy_eV_per_atom": -2.321, "energy_above_hull_meV_per_atom": 43, "cohesive_energy_eV_per_atom": 6.13, "band_gap_eV": 0.14, "gap_is_direct": true, "least_direct_gap_eV": 0.14, "density_g_per_cm3": 6.86, "volume_Å3_per_atom": 10.39, "magnetic_order": "none", "formation_energy_with_spin_orbit_eV_per_atom": -2.32, "band_gap_with_spin_orbit_eV": 0.09, "least_direct_gap_with_spin_orbit_eV": 0.09, "dimensions_of_bonding": 3, "is_polar": false, "nearest_neighbours_Å": {"Hf–O": 2.1, "Li–N": 2.1, "Zr–O": 2.1}, "neighbours": {"Li": "2 N at 2.10 Å and 4 O at 2.23 Å [LiN₂O₄ octahedron]", "Hf": "2 O at 2.10 Å and 4 N at 2.23 Å [HfO₂N₄ octahedron]", "Zr": "2 O at 2.10 Å and 4 N at 2.23 Å [ZrO₂N₄ octahedron]", "O1": "2 Hf at 2.10 Å and 4 Li at 2.23 Å", "O2": "2 Zr at 2.10 Å and 4 Li at 2.23 Å", "N": "2 Li at 2.10 Å, 2 Hf at 2.23 Å and 2 Zr at 2.23 Å"}, "shortest_distances_of_other_pairs_Å": {"Li–Hf": 3.06, "Li–Zr": 3.06, "Li–Li": 3.15, "Hf–Zr": 3.15}, "lowest_mixture_of_other_formulas": [{"formula": "Li2HfO3", "space_group": "C2/c", "share_of_atoms": 0.5, "formation_energy_eV_per_atom": -3.007, "structure_is_from": "the Materials Project"}, {"formula": "LiZr2N3", "space_group": "Immm", "share_of_atoms": 0.375, "formation_energy_eV_per_atom": -1.701, "structure_is_by_analogy": true}, {"formula": "LiHf2N3", "space_group": "Immm", "share_of_atoms": 0.125, "formation_energy_eV_per_atom": -1.78, "structure_is_by_analogy": true}], "energy_above_that_mixture_meV_per_atom": 43}, "notes_on_the_results": {"notes": ["With a gap as narrow as this crystal's, r²SCAN can put the wrong valley lowest, as it does in Ge.", "Through its 4 O and 2 N, Li shares edges with 4 Li, 4 Hf and 4 Zr, and corners with 6 Li (Li–N/O–Li 180°). Through its 2 O and 4 N, Hf shares edges with 8 Li and 4 Zr, and corners with 6 Hf (Hf–O/N–Hf 180°). Through its 2 O and 4 N, Zr shares edges with 8 Li and 4 Hf, and corners with 6 Zr (Zr–O/N–Zr 180°).", "The formation energy is relative to bcc Li, hcp Hf, ω-Zr (lower in r²SCAN than its usual form), O₂ molecules and N₂ molecules.", "No moments survive from a start with parallel spins.", "The band gap is direct, at Γ.", "In r²SCAN, a gap as narrow as this crystal's is often half the real one, or less."]}, "run_times": {"relaxation_and_ground_state": ["The learned potential PET-MAD, first guess at the structure, which DFT may not use (8 atoms): 10 s on 4 vCPUs (AMD EPYC).", "r²SCAN single point, 5 runs (8 atoms): from 6 s (128 k-points, light settings) to 14 s (128 k-points) on 4 vCPUs (Intel Xeon), summing to 44 s.", "r²SCAN relaxation (8 atoms, 250 k-points, 5 steps): 16 s on 4 vCPUs (Intel Xeon).", "r²SCAN single point with band energies, 4 runs (8 atoms, 250 k-points): from 6 s (bands at 3 k-points) to 10 s (bands at 153 k-points) on 4 vCPUs (Intel Xeon), summing to 30 s.", "r²SCAN+SOC single point with band energies (8 atoms, 128 k-points, bands at 9 k-points): 10 s on 4 vCPUs (Intel Xeon).", "r²SCAN+SOC single point with band energies (8 atoms, 128 k-points, with a search for the band edges over many further k-points): 6 s on 16 vCPUs (AMD EPYC).", "Together these used 8.9 vCPU-minutes."]}}